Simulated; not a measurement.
{"property": "binding energies and charge levels of a defect pair", "host": "zinc-blende GaAs", "formula": "GaAs", "space_group": "F-43m", "defect": "In on a site of Ga next to an interstitial H", "symbol": "In_Ga–H_i", "method": "The defects' values and the gaps are calculated by DFT, and not measured. The main ones are the hybrid HSE06's, with r²SCAN's beside them where those were obtained. The program is the DFT code, a plane-wave PAW code, at 420 eV, with one mean-value k-point in each supercell. In every functional the cell is held at r²SCAN's lattice, and the host's sites and the distances between them are r²SCAN's. At each charge r²SCAN relaxed many starts in the small cell (sites, bonds made or broken, spins and random moves), and the best of those in the main cell. HSE06 then relaxed the best few at the charges that might be stable, with further starts where a carrier might settle on one atom. In the main cell the lowest states' energies add r²SCAN's change from that k-point to a 2×2×2 mesh. Charged cells have Kumagai and Oba's correction (Phys. Rev. B 89, 195205), by our own code, with the static permittivity. Band edges are the perfect crystal's in the same functional, a hybrid's from a coarse mesh plus r²SCAN's change to a fine one, and they aren't shifted to the measured gap. As a check of the size, r²SCAN's lowest structures were relaxed again in the large cell. There is no spin–orbit coupling, dispersion term or vibrational energy. Each run's spin is collinear and fixed. Open shells with no net spin were tried only on dangling bonds in a covalent crystal, or where some moments had turned over by themselves. Holes on separate anions were mostly tried only with parallel spins, so their net spin is undecided.", "known_error": "Against 60 measured levels of pairs, most of them in Si and none a deep one in an oxide, this method's HSE06 missed by 0.09 eV on average and by at most 0.42, so close levels or spins may be in the wrong order, and 14 of the 60 came out metastable or at or beyond a band's edge. Against 18 measured binding energies HSE06 missed by 0.21 eV on average and by at most 0.74, nearly always binding too strongly. Other functionals' values weren't checked against measurements. Levels in wide-gap oxides and nitrides are probably less sure, since they move with the share of exact exchange. The large cell moved about 95% of r²SCAN's levels and bindings by 0.09 eV or less, though it tends to move a layered host's further. Searching 61 defects again, with three times the random moves, found a lower state in HSE06 for 5 of them, by 0.2 to 0.5 eV, and at 7 of 183 stable charges.", "definitions": "The two parts are nearest neighbours of their kinds of site, and an interstitial lies beside its partner or on an atom beside it. A binding energy is the separate parts' energy less the pair's, so it's positive where they attract. At a fixed charge the parts share it in the cheapest way that their counted states allow, which may leave a hole (h⁺) or an electron (e⁻) to the crystal. At a given Fermi level each has its own stable charge, and electrons come and go at that level. A neutral defect is the lowest of its neutral state and its charged ones with their carriers given to the crystal, at the band's edge or self-trapped. Each charge has the lowest sites, shape and spin that were found for it, so a level may join states on unlike sites. Levels are thermodynamic. Stable charges, structures and unlabelled values are HSE06's. A level at or just beyond an edge is of a localised state, and may lie inside the real gap, above all where HSE06's is too narrow. Another functional's values are for the same charges, from its own valence band, and may lie outside its own gap. They're left out where no such state was obtained in it, or its lowest isn't counted. A state isn't counted if a carrier has over 30% of its weight spread on the far half of the atoms, so shallow, hydrogen-like levels are missing, and such a donor or acceptor shows as charged across the gap. Nor is one in which the host breaks down at an extreme charge, by joining its anions with more holes than the parts bring or by further atoms leaving their sites, though most that have a milder charge's shape do count, as do most pairs with v_O at +2. Such states weren't searched in full. A state's energy is its cell's less the perfect cell's, with its electrons exchanged at the valence band's top and no reservoir for its atoms. Its nearest atoms are in Å from its middle. An atom's moment is the spin in its share of the cell, which can be a neighbour's dangling bond's. A small v is a vacancy.", "notes_with_values_in_HSE06_unless_they_name_another_method": [], "band_gap_eV": {"HSE06": 1.35, "r2SCAN": 0.96}, "binding_energies": {"at_fixed_charge": [{"reaction": "In_Ga(0) + H_i(+1) → In_Ga–H_i(+1)", "binding_eV": {"HSE06": -0.03, "r2SCAN": -0.03, "r2SCAN_in_the_large_cell": -0.03}}, {"reaction": "In_Ga(0) + H_i(-1) → In_Ga–H_i(-1)", "binding_eV": {"HSE06": 0.02, "r2SCAN": 0.04, "r2SCAN_in_the_large_cell": 0.04}}], "by_fermi_level_in_HSE06": [{"fermi_level": "the valence band's top", "reaction": "In_Ga(0) + H_i(+1) → In_Ga–H_i(+1)", "binding_eV": {"HSE06": -0.03}}, {"fermi_level": "mid-gap", "reaction": "In_Ga(0) + H_i(+1) → In_Ga–H_i(+1)", "binding_eV": {"HSE06": -0.03}}, {"fermi_level": "the conduction band's bottom", "reaction": "In_Ga(0) + H_i(-1) → In_Ga–H_i(-1)", "binding_eV": {"HSE06": 0.02}}], "between_neutral_defects_in_HSE06": {"binding_eV": {"HSE06": 0.03}, "with_their_carriers_in_the_crystal": ["H_i(+1)"]}}, "stable_charges_in_HSE06": [1, -1], "charge_transition_levels": [{"transition": "(+1/-1)", "above_valence_band_eV": {"HSE06": 0.88, "r2SCAN": 0.66, "r2SCAN_in_the_large_cell": 0.67}, "below_conduction_band_in_HSE06_eV": 0.47}], "levels_of_metastable_charges_between": [{"transition": "(+1/0)", "above_valence_band_eV": {"HSE06": 1.28, "r2SCAN": 1.05}, "below_conduction_band_in_HSE06_eV": 0.06}, {"transition": "(0/-1)", "above_valence_band_eV": {"HSE06": 0.48, "r2SCAN": 0.28}, "below_conduction_band_in_HSE06_eV": 0.87}], "parts_alone": {"In_Ga": {"stable_charges_in_HSE06": [0], "charge_transition_levels": []}, "H_i": {"stable_charges_in_HSE06": [1, -1], "charge_transition_levels": [{"transition": "(+1/-1)", "above_valence_band_eV": {"HSE06": 0.91, "r2SCAN": 0.7, "r2SCAN_in_the_large_cell": 0.7}, "below_conduction_band_in_HSE06_eV": 0.44}], "levels_of_metastable_charges_between": [{"transition": "(0/-1)", "above_valence_band_eV": {"HSE06": 0.43, "r2SCAN": 0.3, "r2SCAN_in_the_large_cell": 0.31}, "below_conduction_band_in_HSE06_eV": 0.92}]}}, "states": [{"method": "HSE06, with r²SCAN's change to the finer mesh in its energy", "charge": 1, "stable_for_fermi_levels_eV": [0.0, 0.88], "net_spin_μB": 0, "structure": "One H lies between the sites, with 1 As at 1.53 Å. One In lies on a 4-fold site of Ga, with 4 As at 2.57 to 2.62 Å. Those two atoms are 3.45 Å apart. Of the host's other atoms, these have drawn apart: As–Ga from 2.45 to 3.35 Å.", "energy_eV": {"HSE06": -1832.997}, "of_which_Kumagai_Oba_correction_eV": 0.114, "nearest_atoms": ["H 0.57 -1.15 -1.15", "In -0.57 1.15 1.15", "As 1.25 -0.19 -0.17", "Ga -0.82 -2.04 -2.04", "As -2.00 -0.42 2.61", "As -2.00 2.60 -0.41", "As 1.01 2.59 2.60", "As 0.94 -3.21 -3.20", "Ga 2.47 1.19 -1.79", "Ga 2.47 -1.81 1.20", "As -1.97 -0.28 -3.20", "As -1.97 -3.21 -0.27"], "next_state_found": {"method": "HSE06", "higher_by_eV": {"HSE06": 0.35}, "net_spin_μB": 0, "structure": "One H lies between the sites, with 1 As at 1.52 Å. One In lies 0.30 Å from a 4-fold site of Ga, with 4 As at 2.55 to 3.03 Å. Those two atoms are 4.55 Å apart."}}, {"method": "HSE06, with r²SCAN's change to the finer mesh in its energy", "charge": 0, "stable_for_fermi_levels_eV": null, "net_spin_μB": 1, "structure": "One H lies between the sites, with 1 As at 1.61 Å. One In lies on a 4-fold site of Ga, with 4 As at 2.60 to 2.83 Å. Those two atoms are 4.44 Å apart. Its largest moments, in μB, are 0.27 on In and 0.20 on H.", "energy_eV": {"HSE06": -1831.713}, "of_which_Kumagai_Oba_correction_eV": 0}, {"method": "HSE06, with r²SCAN's change to the finer mesh in its energy", "charge": -1, "stable_for_fermi_levels_eV": [0.88, 1.35], "net_spin_μB": 0, "structure": "One H lies between the sites, with 1 Ga at 1.68 Å. One In lies on a 4-fold site of Ga, with 1 H at 2.42 Å and 4 As at 2.59 to 2.62 Å. Those two atoms are 2.42 Å apart.", "energy_eV": {"HSE06": -1831.231}, "of_which_Kumagai_Oba_correction_eV": 0.058, "nearest_atoms": ["H 0.65 0.72 -0.72", "In -0.65 -0.72 0.72", "Ga -0.29 1.70 -1.70", "Ga 2.18 -0.75 -2.11", "Ga 2.18 2.11 0.75", "As -2.27 0.71 -0.71", "As 0.83 -2.27 -0.74", "As 0.83 0.74 2.27", "As -2.13 -2.25 2.25", "As 0.80 0.62 -3.59", "As 0.80 3.60 -0.62", "As 3.59 0.66 -0.66"], "next_state_found": {"method": "HSE06, with r²SCAN's change to the finer mesh in its energy", "higher_by_eV": {"HSE06": 0.14}, "net_spin_μB": 0, "structure": "One H lies between the sites, with 1 In at 1.96 Å and 3 Ga at 2.40 to 2.42 Å. One In lies 0.44 Å from a 4-fold site of Ga, with 1 H at 1.96 Å and 4 As at 2.58 to 2.79 Å. Those two atoms are 1.96 Å apart."}}], "search": {"charges_tried": [-3, -2, -1, 0, 1, 2, 3], "r2SCAN_relaxations_in_the_small_cell": 292, "r2SCAN_relaxations_in_the_main_cell": 30, "HSE06_relaxations": 8}, "host_crystal": {"lattice": "relaxed in r²SCAN", "primitive_cell_Å": ["2.8335 -2.8335 0.0000", "-2.8335 0.0000 -2.8333", "2.8335 2.8335 0.0000"], "atoms_Å": ["Ga 0.0000 0.0000 0.0000", "As 1.4167 -1.4167 -1.4167"], "static_permittivity_in_r2SCAN_xx_yy_zz": [13.6, 13.6, 13.6], "supercells": {"small": {"atoms": 64, "nearest_image_Å": 11.3}, "main": {"atoms": 216, "nearest_image_Å": 17.0, "matrix": [[3, 6, 3], [3, 0, 3], [3, 0, -3]], "k_point": [0.23, -0.23, -0.25]}, "large": {"atoms": 440, "nearest_image_Å": 23.7}}}, "run_times": ["search of many r²SCAN relaxations, four at a time, in the small cell, 10 runs (64 to 65 atoms): 1,033 to 1,874 s each on 16 vCPUs (AMD EPYC, Intel Xeon).", "r²SCAN relaxation, in the main cell: 72 s on 32 vCPUs (AMD EPYC).", "r²SCAN relaxation, in the main cell, 30 runs: 7 to 16 s each on one H100.", "HSE06 band edges, in the primitive cell (2 atoms): 15 s on 32 vCPUs (AMD EPYC).", "r²SCAN band edges, in the primitive cell, 2 runs (2 atoms): 6 to 25 s each on 32 vCPUs (AMD EPYC).", "HSE06 relaxation, in the main cell, 9 runs: 16 to 50 s each on one H100.", "r²SCAN single point, in the main cell on 2×2×2 k-points: 273 s on 32 vCPUs (AMD EPYC).", "r²SCAN single point, in the main cell on 2×2×2 k-points, 14 runs: 11 to 21 s each on one H100.", "r²SCAN single point, in the main cell, 7 runs: 5 to 8 s each on one H100.", "r²SCAN relaxation, in the large cell, 3 runs: 14 to 20 s each on one H100."]}